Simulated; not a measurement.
{"subject": "Diffusion of Cu as an interstitial, at charge +2, along the (-111) twin boundary of HfO2 (monoclinic)", "series": ["Interstitials diffusing along the (-111) twin boundary of HfO2 (monoclinic), in which the moving element or its charge changes", "Diffusion of Cu as an interstitial, at charge +2, along grain boundaries of HfO2 (monoclinic), in which the boundary changes"], "method": "Plane-wave PAW r²SCAN, at a cutoff of 540 eV, with no spin–orbit coupling, zero-point energy, tunnelling or entropy. The periodic cell has 360 sites and one defect, 11.9 Å from its images. Its size is fixed, as are the atoms at its second boundary, 17.0 Å away on one side and 14.4 Å on the other side. The perfect crystal's cell has 240 sites, and meshes that are about as dense. A learned potential proposed the defect's forms and the hops between them, some of several atoms at once, within about 4.5 Å of the boundary. An optimiser of ours then relaxed on r²SCAN's forces the forms that might be lowest, and the forms and saddles of the lowest routes, aiming at 0.03 eV/Å, on 2 k-points and with a Gaussian smearing of 0.01 eV. For some lesser hop it found only a path that stays under the route's top, and no saddle. Hops in which atoms pass from site to site in a ring round the cell were left out. Each relaxed hop was traced from end to end, in steps that move no atom by more than about 0.7 Å, so a short one may have no points but its ends and its top. No frequencies were calculated. Each energy is a single point on 2 k-points, with a search for lower electronic states, extrapolated from a smearing of 0.01 eV. In the hybrids that search is the program's lighter one. The other methods are such single points on r²SCAN's deciding structures, on 2 k-points, scaled to their own volume of HfO2: HSE06 (510 eV, lengths × 1), DD-PBE0 (510 eV, lengths × 1.001) and PBEsol (510 eV, lengths × 0.9974). Lengths, charges and moments are r²SCAN's. DD-PBE0 is a dielectric-dependent hybrid, whose share of exact exchange, 0.22, is one over r²SCAN's electronic permittivity of the host. The cell's charge is fixed, on a uniform background, with no correction for its images. Levels are means over the k-points, counted from the perfect crystal's valence edge. One with little share near the defect is the host's. The cell's charge bends the bands, and so shifts them by tenths of an eV or more. A route is a chain of hops that carries Cu on without end, at least partly along the named direction, and its migration barrier is its highest point over that defect's lowest form. Each migration barrier counts from the lowest state in its own cell, so where the boundary binds the mover it can have a higher one than the crystal and still carry more.", "known_errors": "In random cases with a gap, a second search, twice as hard and on another potential, changed the easiest direction's value by 0.14 eV on average (10% of the mean value), and by over 0.1 eV in 2 of 12, and the other direction's by 0.05 eV on average (3% of the mean value), and by over 0.1 eV in 1 of 10. In tests, mostly of metals' grain boundaries, a new search in a cell of about twice the area changed the easiest direction's value by 0.15 eV on average (8% of the mean value), and by over 0.1 eV in 7 of 12, and the other direction's by 0.13 eV on average (6% of the mean value), and by over 0.1 eV in 3 of 11. One ordered boundary or interface at 0 K isn't a real one, which is more disordered and has many routes.", "lab_check": "This sort missed its lab check, of migration barriers in oxides. The mean error of r²SCAN was 2.69 eV for 6 measured activation energies, none in HfO₂ (75% of their size, with all of ours too low). Differences between movers in one oxide were off by 2.33 eV, or 166% of their measured size. A measured one can include the cost of forming the defect, which a migration barrier doesn't.", "clean_boundary": {"method": "r²SCAN", "crystal": "monoclinic", "disorientation_deg": 105.09, "energy_J_m2": 0.937, "excess_volume_A": -0.03, "work_of_separation_J_m2": 1.58, "roomiest_hole_radius_A": 2.1, "roomiest_hole_radius_in_the_bulk_A": 2.03, "repeat_in_coincidence_cells": 1, "found_by": "A search of 1,698 trials on interatomic potentials, ranked by the learned PET-MAD, varied the grains' slide, the boundary's number of atoms and its repeat, at the crystal's composition. r²SCAN relaxed the lowest candidates, and this is the lowest of those that ended soundly, or the simplest that ties with it.", "electron's_potential_in_the_upper_grain_over_the_lower_eV": 0.12}, "gap_of_the_perfect_crystal_eV": {"r²SCAN": 4.59, "HSE06": 5.68, "DD-PBE0": 6.15, "PBEsol": 4.0}, "doubts": ["Some of these results are doubtful; see the notes after them."], "in_the_perfect_crystal": [{"defect": "Cu as an interstitial", "searched": {"PET-MAD": {"starts": 68, "forms": 1, "paths": 29}, "r²SCAN": {"forms": 3, "paths": 1, "further_tops_looked_at": 10}}, "forms": [{"form": "A", "Cu": {"neighbours_A": {"O": [1.91, 1.91, 1.91, 1.91]}, "next_atom_beyond_those_A": 2.55, "Voronoi_volume_A3": 9.3, "Bader_charge_e": 1.05, "moment_muB": 0.57}, "levels": {"r²SCAN": {"highest_filled": {"eV": 0.52, "share_near_the_defect": 0.85}, "lowest_empty": {"eV": 2.23, "share_near_the_defect": 0.93}, "cell_moment_muB": 1.0}, "HSE06": {"highest_filled": {"eV": 0.16, "share_near_the_defect": 0.64}, "lowest_empty": {"eV": 3.92, "share_near_the_defect": 0.92}, "cell_moment_muB": 1.0}}, "over_the_lowest_form_eV": {"r²SCAN": 0.0}}], "main_hops": [{"hop": 1, "between_forms": ["A", "A"], "atoms_that_move_A": [["Cu", 3.7]], "Cu_at_the_top": {"neighbours_A": {"O": [1.81, 1.85, 1.87, 1.9]}, "next_atom_beyond_those_A": 2.39, "Voronoi_volume_A3": 9.3, "Bader_charge_e": 0.95, "moment_muB": 0.49}, "levels": {"r²SCAN": {"highest_filled": {"eV": 0.01, "share_near_the_defect": 0.24}, "lowest_empty": {"eV": 0.67, "share_near_the_defect": 0.91}, "cell_moment_muB": 1.0}, "HSE06": {"highest_filled": {"eV": 0.01, "share_near_the_defect": 0.03}, "lowest_empty": {"eV": 2.05, "share_near_the_defect": 0.95}, "cell_moment_muB": 1.0}}, "top_over_its_two_ends_eV": {"r²SCAN": [3.18, 3.18]}, "top_over_the_lowest_form_eV": {"r²SCAN": 3.18}}], "lowest_route_in_any_direction": {"hops_in_a_repeat": 2, "repeat_A": 7.41, "highest_hop": 1, "migration_barrier_eV": {"r²SCAN": 3.18, "HSE06": 3.34, "DD-PBE0": 3.29, "PBEsol": 2.93}}}], "at_the_boundary": [{"defect": "Cu as an interstitial", "searched": {"PET-MAD": {"starts": 236, "forms": 39, "paths": 180}, "r²SCAN": {"forms": 23, "paths": 6, "further_tops_looked_at": 15}}, "forms": [{"form": "A", "Cu": {"height_A": 0.59, "neighbours_A": {"O": [1.86, 1.96, 1.96, 2.04, 2.05]}, "next_atom_beyond_those_A": 2.59, "Voronoi_volume_A3": 9.0, "Bader_charge_e": 1.06, "moment_muB": 0.59}, "levels": {"r²SCAN": {"highest_filled": {"eV": 0.23, "share_near_the_defect": 0.0}, "lowest_empty": {"eV": 1.74, "share_near_the_defect": 0.93}, "cell_moment_muB": 1.0}, "HSE06": {"highest_filled": {"eV": 0.24, "share_near_the_defect": 0.0}, "lowest_empty": {"eV": 3.42, "share_near_the_defect": 0.93}, "cell_moment_muB": 1.0}}, "over_the_lowest_form_eV": {"r²SCAN": 0.0}}, {"form": "B", "Cu": {"height_A": 2.42, "neighbours_A": {"O": [1.9, 1.91, 1.96, 1.99]}, "next_atom_beyond_those_A": 2.35, "Voronoi_volume_A3": 9.2, "Bader_charge_e": 1.05, "moment_muB": 0.58}, "levels": {"r²SCAN": {"highest_filled": {"eV": 0.22, "share_near_the_defect": 0.81}, "lowest_empty": {"eV": 1.9, "share_near_the_defect": 0.93}, "cell_moment_muB": 1.0}}, "over_the_lowest_form_eV": {"r²SCAN": 0.18}}, {"form": "C", "Cu": {"height_A": 2.44, "neighbours_A": {"O": [1.87, 1.9, 1.94, 2.0]}, "next_atom_beyond_those_A": 2.48, "Voronoi_volume_A3": 9.4, "Bader_charge_e": 1.05, "moment_muB": 0.58}, "atoms_between_sites": ["Cu", "O"], "host_atoms_well_off_their_sites": 1, "levels": {"r²SCAN": {"highest_filled": {"eV": 0.2, "share_near_the_defect": 0.0}, "lowest_empty": {"eV": 1.81, "share_near_the_defect": 0.92}, "cell_moment_muB": 1.0}}, "over_the_lowest_form_eV": {"r²SCAN": 0.57}}, {"form": "D", "Cu": {"height_A": 0.39, "neighbours_A": {"O": [1.79, 1.8, 1.91]}, "next_atom_beyond_those_A": 2.26, "Voronoi_volume_A3": 10.1, "Bader_charge_e": 0.85, "moment_muB": 0.43}, "levels": {"r²SCAN": {"highest_filled": {"eV": 0.22, "share_near_the_defect": 0.0}, "lowest_empty": {"eV": 0.69, "share_near_the_defect": 0.88}, "cell_moment_muB": 1.0}}, "over_the_lowest_form_eV": {"r²SCAN": 1.6}}, {"form": "E", "Cu": {"height_A": 0.55, "neighbours_A": {"O": [1.84, 1.85, 1.98, 1.99, 2.01]}, "next_atom_beyond_those_A": 2.43, "Voronoi_volume_A3": 8.4, "Bader_charge_e": 1.03, "moment_muB": 0.56}, "atoms_between_sites": ["Cu", "Hf"], "host_atoms_well_off_their_sites": 1, "levels": {"r²SCAN": {"highest_filled": {"eV": 0.24, "share_near_the_defect": 0.0}, "lowest_empty": {"eV": 1.77, "share_near_the_defect": 0.92}, "cell_moment_muB": 1.0}}, "over_the_lowest_form_eV": {"r²SCAN": 1.88}}, {"form": "F", "Cu": {"height_A": 0.65, "neighbours_A": {"O": [1.87, 1.92, 2.0, 2.06, 2.09]}, "next_atom_beyond_those_A": 2.45, "Voronoi_volume_A3": 9.4, "Bader_charge_e": 0.93, "moment_muB": 0.5}, "levels": {"r²SCAN": {"highest_filled": {"eV": 0.23, "share_near_the_defect": 0.0}, "lowest_empty": {"eV": 0.98, "share_near_the_defect": 0.91}, "cell_moment_muB": 1.0}}, "over_the_lowest_form_eV": {"r²SCAN": 2.1}}, {"form": "G", "Cu": {"height_A": 1.2, "neighbours_A": {"O": [1.87, 1.9, 1.94, 2.05]}, "next_atom_beyond_those_A": 2.51, "Voronoi_volume_A3": 9.9, "Bader_charge_e": 0.98, "moment_muB": 0.53}, "atoms_between_sites": ["Cu", "Hf", "O", "O"], "host_atoms_well_off_their_sites": 1, "levels": {"r²SCAN": {"highest_filled": {"eV": 0.22, "share_near_the_defect": 0.0}, "lowest_empty": {"eV": 1.32, "share_near_the_defect": 0.9}, "cell_moment_muB": 1.0}}, "over_the_lowest_form_eV": {"r²SCAN": 2.17}}], "main_hops": [{"hop": 1, "between_forms": ["E", "D"], "atoms_that_move_A": [["Cu", 1.3]], "Cu_at_the_top": {"height_A": 0.49, "neighbours_A": {"O": [1.85, 1.88, 1.88, 1.89]}, "next_atom_beyond_those_A": 2.46, "Voronoi_volume_A3": 9.1, "Bader_charge_e": 0.98, "moment_muB": 0.54}, "levels": {"r²SCAN": {"highest_filled": {"eV": 0.24, "share_near_the_defect": 0.0}, "lowest_empty": {"eV": 1.08, "share_near_the_defect": 0.94}, "cell_moment_muB": 1.0}}, "top_over_its_two_ends_eV": {"r²SCAN": [0.27, 0.55]}, "top_over_the_lowest_form_eV": {"r²SCAN": 2.15}}, {"hop": 2, "between_forms": ["F", "A"], "atoms_that_move_A": [["Cu", 2.2]], "Cu_at_the_top": {"height_A": 0.84, "neighbours_A": {"O": [1.8, 1.87, 1.92, 1.97]}, "next_atom_beyond_those_A": 2.41, "Voronoi_volume_A3": 9.9, "Bader_charge_e": 0.93, "moment_muB": 0.48}, "levels": {"r²SCAN": {"highest_filled": {"eV": 0.23, "share_near_the_defect": 0.0}, "lowest_empty": {"eV": 0.5, "share_near_the_defect": 0.89}, "cell_moment_muB": 1.0}}, "top_over_its_two_ends_eV": {"r²SCAN": [0.14, 2.24]}, "top_over_the_lowest_form_eV": {"r²SCAN": 2.24}}, {"hop": 3, "between_forms": ["G", "C"], "atoms_that_move_A": [["Cu", 1.88], ["Hf", 0.92]], "Cu_at_the_top": {"height_A": 1.67, "neighbours_A": {"O": [1.83, 1.93]}, "next_atom_beyond_those_A": 2.18, "Voronoi_volume_A3": 10.0, "Bader_charge_e": 0.96, "moment_muB": 0.51}, "levels": {"r²SCAN": {"highest_filled": {"eV": 0.22, "share_near_the_defect": 0.0}, "lowest_empty": {"eV": 0.78, "share_near_the_defect": 0.9}, "cell_moment_muB": 1.0}}, "top_over_its_two_ends_eV": {"r²SCAN": [0.35, 1.95]}, "top_over_the_lowest_form_eV": {"r²SCAN": 2.52}}, {"hop": 4, "between_forms": ["B", "E"], "atoms_that_move_A": [["Cu", 3.02]], "Cu_at_the_top": {"height_A": 0.73, "neighbours_A": {"O": [1.82, 1.82, 1.92]}, "next_atom_beyond_those_A": 2.25, "Voronoi_volume_A3": 9.7, "Bader_charge_e": 0.95, "moment_muB": 0.48}, "levels": {"r²SCAN": {"highest_filled": {"eV": 0.22, "share_near_the_defect": 0.0}, "lowest_empty": {"eV": 0.67, "share_near_the_defect": 0.89}, "cell_moment_muB": 1.0}, "HSE06": {"highest_filled": {"eV": 0.23, "share_near_the_defect": 0.0}, "lowest_empty": {"eV": 1.94, "share_near_the_defect": 0.92}, "cell_moment_muB": 1.0}}, "top_over_its_two_ends_eV": {"r²SCAN": [2.49, 0.79]}, "top_over_the_lowest_form_eV": {"r²SCAN": 2.67}}], "lowest_route_along_[101]": {"hops_in_a_repeat": 8, "repeat_A": {"[101]": 3.22, "normal to [101]": 6.53}, "highest_hop": 4, "migration_barrier_eV": {"r²SCAN": 2.67, "HSE06": 2.86, "DD-PBE0": 2.81, "PBEsol": 2.46}}, "lowest_route_along_the_normal_to_[101]": {"hops_in_a_repeat": 8, "repeat_A": {"[101]": 3.22, "normal to [101]": 6.53}, "highest_hop": 4, "migration_barrier_eV": {"r²SCAN": 2.67, "HSE06": 2.86, "DD-PBE0": 2.81, "PBEsol": 2.46}}}], "result": {"in the perfect crystal": {"migration_barrier_eV": {"r²SCAN": 3.18, "HSE06": 3.34, "DD-PBE0": 3.29, "PBEsol": 2.93}}, "along [101]": {"migration_barrier_eV": {"r²SCAN": 2.67, "HSE06": 2.86, "DD-PBE0": 2.81, "PBEsol": 2.46}}, "along the normal to [101]": {"migration_barrier_eV": {"r²SCAN": 2.67, "HSE06": 2.86, "DD-PBE0": 2.81, "PBEsol": 2.46}}, "easiest_direction_less_the_perfect_crystal_eV": {"r²SCAN": -0.51, "HSE06": -0.48, "DD-PBE0": -0.48, "PBEsol": -0.47}, "agreement": "The methods agree on the sign. In r²SCAN, HSE06, DD-PBE0 and PBEsol the migration barrier is lower along the boundary. They span 0.04 eV, or 8% of the largest. A charged cell gives no segregation energy, so this doesn't say whether the boundary carries more or less than the crystal. A barrier can be higher only because the defect is bound.", "log10_rates": {"about": "The common logarithm of (kT/h) exp(−E/kT), per second, with that migration barrier as E. The prefactor is assumed, and entropies and correlation are left out, so it may be off by a few powers of ten. It's for a defect that is already there.", "at_400_C": {"easiest direction": {"r²SCAN": -6.8, "HSE06": -8.3, "DD-PBE0": -7.9, "PBEsol": -5.3, "spread": 3.0}, "perfect crystal": {"r²SCAN": -10.7, "HSE06": -11.9, "DD-PBE0": -11.5, "PBEsol": -8.8, "spread": 3.1}}, "at_1000_C": {"easiest direction": {"r²SCAN": 2.9, "HSE06": 2.1, "DD-PBE0": 2.3, "PBEsol": 3.7, "spread": 1.6}, "perfect crystal": {"r²SCAN": 0.8, "HSE06": 0.2, "DD-PBE0": 0.4, "PBEsol": 1.8, "spread": 1.6}}}}, "structures": {"of": "Cu as an interstitial, at the boundary, relaxed in r²SCAN", "cell_A": [[10.2331, -6.5272, 0.0], [9.9524, 6.5272, 0.0], [3.0351, 1.2752, 31.4417]], "boundary_at_z_A": 15.72, "symbols": "O O O Hf O O Hf O Hf Hf Hf O O O O O O O O Hf O O Hf O Hf Hf Hf O O O O O O O O Hf O O Hf O Hf Hf Hf O O O O O Hf Hf O Hf O O O O O O Hf O Hf Hf O Hf O O O O O O Hf O Hf Hf O Hf O O O O O O Hf O Hf Hf O Hf O O O O O O Hf O Hf Hf Hf O O O O O O O O Hf Hf Hf O Hf O O O O O O Hf O Hf Hf O Hf O O O O O O Hf O Hf Hf O Hf O O O O O O Hf O Hf Hf O Hf O O O O Hf Hf O Hf O O O O O O Hf O Hf Hf O Hf O O O O O O Hf O Hf Hf O Hf O O O O O O Hf O Hf Hf O Hf O O O O O O Hf O Hf Hf Hf O O O O O O O O Hf Hf Hf O Hf O O O O O O Hf O Hf Hf O Hf O O O O O O Hf O Hf Hf O Hf O O O O O O Hf O Hf Hf O Hf O O O O Hf Hf O Hf O O O O O O Hf O Hf Hf O Hf O O O O O O Hf O Hf Hf O Hf O O O O O O Hf O Hf Hf O Hf O O O O O O Hf O Hf Hf Hf O O O O O O O O Hf Hf Hf O Hf O O O O O O Hf O Hf Hf O Hf O O O O O O Hf O Hf Hf O Hf O O O O O O Hf O Hf Hf O Hf O O O O Cu", "lowest_form_A": [[1.64, 0.7, 0.04], [6.51, 3.79, 0.26], [9.49, 5.94, 0.46], [6.44, 1.58, 0.52], [11.15, 6.3, 28.29], [6.61, 3.23, 28.53], [6.33, 5.41, 28.83], [6.54, 7.48, 28.91], [8.05, 1.82, 29.11], [4.75, 2.41, 29.32], [9.6, 5.37, 29.49], [9.45, 7.44, 29.64], [9.53, 3.21, 29.77], [4.9, 4.57, 30.09], [7.65, 5.57, 30.31], [7.56, 2.6, 31.12], [8.37, 0.7, 0.04], [13.23, 3.79, 0.26], [16.22, 5.94, 0.46], [13.17, 1.58, 0.52], [17.88, 6.3, 28.29], [13.34, 3.23, 28.53], [13.06, 5.41, 28.83], [13.27, 7.48, 28.91], [14.78, 1.82, 29.11], [11.48, 2.41, 29.32], [16.33, 5.37, 29.49], [16.18, 7.44, 29.64], [16.26, 3.21, 29.77], [11.63, 4.57, 30.09], [14.38, 5.57, 30.31], [14.29, 2.6, 31.12], [15.1, 0.7, 0.04], [19.96, 3.79, 0.26], [22.94, 5.94, 0.46], [19.9, 1.58, 0.52], [24.6, 6.3, 28.29], [20.07, 3.23, 28.53], [19.79, 5.41, 28.83], [20.0, 7.48, 28.91], [21.51, 1.82, 29.11], [18.21, 2.41, 29.32], [23.06, 5.37, 29.49], [22.9, 7.44, 29.64], [22.98, 3.21, 29.77], [18.35, 4.57, 30.09], [21.11, 5.57, 30.31], [21.02, 2.6, 31.12], [4.77, 5.14, 0.73], [8.28, 4.45, 1.12], [3.48, 3.58, 1.24], [3.26, 1.54, 1.24], [6.7, 5.9, 1.57], [8.0, 2.43, 1.83], [5.22, 1.61, 2.14], [4.49, 5.6, 2.78], [8.44, 4.77, 3.17], [3.02, 1.33, 3.41], [6.43, 5.68, 3.69], [6.27, 3.64, 3.81], [8.22, 2.72, 3.96], [4.98, 2.08, 4.13], [6.92, 1.2, 4.33], [3.23, 5.69, 4.38], [3.46, 3.5, 4.7], [7.97, 6.58, 4.91], [5.16, 5.78, 5.29], [8.01, 3.2, 5.96], [5.2, 2.37, 6.33], [9.71, 5.47, 6.54], [3.23, 3.28, 6.83], [3.03, 1.24, 6.95], [4.97, 0.35, 7.08], [4.96, 6.22, 7.27], [6.9, 5.33, 7.43], [6.71, 3.3, 7.52], [6.94, 1.1, 7.84], [4.72, 4.21, 8.06], [8.65, 3.39, 8.43], [4.77, 0.79, 9.1], [5.19, 6.52, 9.49], [6.47, 3.08, 9.68], [6.7, 0.89, 9.97], [9.74, 5.4, 10.12], [4.96, 4.49, 10.23], [8.44, 3.86, 10.4], [3.67, 2.93, 10.57], [3.5, 0.89, 10.69], [6.91, 5.23, 11.0], [8.22, 1.82, 11.2], [5.44, 0.96, 11.61], [4.71, 4.93, 12.26], [8.66, 4.12, 12.58], [3.23, 0.65, 12.84], [6.66, 4.99, 13.15], [6.47, 2.96, 13.18], [8.39, 2.1, 13.23], [5.18, 1.4, 13.64], [3.49, 4.98, 13.86], [7.21, 0.58, 13.91], [3.49, 2.79, 14.09], [8.26, 5.83, 14.37], [5.37, 5.19, 14.75], [5.33, 2.21, 15.54], [8.07, 3.27, 15.79], [10.19, 4.59, 16.06], [6.75, 6.87, 16.22], [3.41, 2.39, 16.34], [8.2, 5.34, 16.52], [4.94, 5.98, 16.74], [9.67, 6.76, 16.99], [6.64, 2.4, 17.04], [6.34, 4.57, 17.32], [8.55, 1.52, 17.56], [4.61, 2.52, 17.95], [8.56, 4.8, 18.5], [4.63, 5.68, 18.87], [6.83, 2.59, 19.19], [6.62, 4.78, 19.47], [6.82, 6.82, 19.52], [8.38, 1.18, 19.71], [4.88, 1.86, 19.91], [2.91, 2.74, 20.1], [9.85, 4.76, 20.12], [9.62, 6.94, 20.43], [5.1, 3.89, 20.66], [7.92, 4.71, 21.02], [11.81, 7.2, 21.71], [4.65, 1.55, 22.05], [10.09, 4.97, 22.27], [9.86, 7.16, 22.6], [6.83, 2.68, 22.64], [4.87, 3.57, 22.85], [8.12, 4.22, 23.02], [6.16, 5.11, 23.18], [6.36, 7.15, 23.28], [9.63, 2.81, 23.57], [8.34, 6.24, 23.78], [11.15, 7.1, 24.17], [5.08, 3.08, 24.82], [7.88, 3.92, 25.18], [6.6, 7.38, 25.42], [9.87, 3.03, 25.74], [10.08, 5.07, 25.74], [8.12, 5.94, 25.97], [11.36, 6.62, 26.16], [9.39, 7.5, 26.34], [6.38, 3.02, 26.4], [6.15, 5.2, 26.66], [8.35, 2.12, 26.96], [4.41, 2.98, 27.34], [8.37, 5.26, 27.89], [11.49, 5.14, 0.73], [15.01, 4.45, 1.12], [10.21, 3.58, 1.24], [9.98, 1.54, 1.24], [13.42, 5.9, 1.57], [14.73, 2.43, 1.83], [11.95, 1.61, 2.14], [11.22, 5.6, 2.79], [15.17, 4.77, 3.17], [9.75, 1.34, 3.41], [13.16, 5.68, 3.69], [13.0, 3.64, 3.81], [14.95, 2.72, 3.96], [11.7, 2.08, 4.13], [13.65, 1.2, 4.33], [9.96, 5.69, 4.38], [10.19, 3.5, 4.7], [14.69, 6.58, 4.91], [11.88, 5.78, 5.29], [14.73, 3.2, 5.95], [11.93, 2.37, 6.33], [16.44, 5.47, 6.54], [9.95, 3.28, 6.84], [9.76, 1.25, 6.96], [11.71, 0.35, 7.06], [11.68, 6.22, 7.27], [13.63, 5.33, 7.44], [13.44, 3.29, 7.52], [13.68, 1.1, 7.84], [11.45, 4.21, 8.07], [15.38, 3.38, 8.43], [11.52, 0.81, 9.08], [11.92, 6.52, 9.49], [13.2, 3.07, 9.69], [13.44, 0.88, 9.98], [16.46, 5.38, 10.06], [11.7, 4.5, 10.23], [15.17, 3.84, 10.39], [10.39, 2.95, 10.56], [10.24, 0.94, 10.61], [13.64, 5.24, 10.99], [14.95, 1.8, 11.23], [12.17, 0.96, 11.6], [11.46, 4.88, 12.26], [15.41, 4.12, 12.56], [9.97, 0.68, 12.76], [13.41, 5.02, 13.14], [13.22, 2.98, 13.19], [15.13, 2.09, 13.25], [11.92, 1.45, 13.65], [10.23, 4.97, 13.86], [13.92, 0.62, 13.95], [10.16, 2.73, 14.15], [15.04, 5.85, 14.35], [12.14, 5.25, 14.72], [12.07, 2.22, 15.55], [14.84, 3.28, 15.78], [16.96, 4.6, 16.04], [13.5, 6.87, 16.22], [10.11, 2.47, 16.37], [14.98, 5.39, 16.52], [11.68, 5.96, 16.75], [16.41, 6.85, 16.92], [13.4, 2.46, 17.03], [13.12, 4.58, 17.33], [15.3, 1.52, 17.55], [11.34, 2.56, 17.96], [15.32, 4.82, 18.48], [11.39, 5.67, 18.89], [13.57, 2.6, 19.18], [13.36, 4.78, 19.48], [13.57, 6.82, 19.54], [15.08, 1.17, 19.71], [11.6, 1.86, 19.9], [9.63, 2.72, 20.1], [16.59, 4.76, 20.12], [16.36, 6.93, 20.4], [11.83, 3.88, 20.66], [14.66, 4.7, 21.02], [18.54, 7.2, 21.67], [11.37, 1.55, 22.05], [16.82, 4.97, 22.27], [16.59, 7.16, 22.58], [13.55, 2.68, 22.65], [11.6, 3.57, 22.85], [14.85, 4.22, 23.02], [12.9, 5.12, 23.19], [13.11, 7.16, 23.3], [16.36, 2.82, 23.58], [15.08, 6.24, 23.78], [17.87, 7.1, 24.16], [11.81, 3.08, 24.83], [14.62, 3.92, 25.18], [13.33, 7.38, 25.42], [16.6, 3.03, 25.75], [16.81, 5.07, 25.74], [14.86, 5.94, 25.97], [18.09, 6.62, 26.16], [16.12, 7.5, 26.33], [13.1, 3.02, 26.4], [12.88, 5.2, 26.66], [15.07, 2.12, 26.97], [11.14, 2.98, 27.34], [15.1, 5.26, 27.89], [18.22, 5.14, 0.73], [21.74, 4.45, 1.12], [16.93, 3.58, 1.24], [16.71, 1.54, 1.24], [20.15, 5.9, 1.57], [21.46, 2.43, 1.83], [18.68, 1.61, 2.14], [17.95, 5.6, 2.78], [21.9, 4.77, 3.17], [16.48, 1.33, 3.41], [19.89, 5.68, 3.69], [19.72, 3.64, 3.81], [21.68, 2.72, 3.96], [18.43, 2.08, 4.13], [20.38, 1.2, 4.33], [16.69, 5.69, 4.38], [16.92, 3.5, 4.7], [21.42, 6.58, 4.9], [18.61, 5.78, 5.29], [21.47, 3.2, 5.95], [18.66, 2.37, 6.33], [23.17, 5.47, 6.54], [16.67, 3.28, 6.83], [16.49, 1.25, 6.96], [18.43, 0.35, 7.08], [18.41, 6.23, 7.26], [20.36, 5.33, 7.44], [20.17, 3.3, 7.51], [20.41, 1.1, 7.85], [18.18, 4.21, 8.05], [22.12, 3.37, 8.42], [18.24, 0.77, 9.1], [18.64, 6.53, 9.47], [19.92, 3.07, 9.67], [20.17, 0.9, 9.98], [23.2, 5.37, 10.08], [18.4, 4.49, 10.19], [21.92, 3.82, 10.38], [17.11, 2.94, 10.55], [16.96, 0.89, 10.67], [20.39, 5.25, 10.89], [21.66, 1.82, 11.24], [18.88, 1.05, 11.61], [18.2, 4.95, 12.2], [22.08, 4.13, 12.56], [16.69, 0.62, 12.82], [20.2, 5.16, 12.94], [19.88, 3.06, 13.3], [21.86, 2.09, 13.32], [18.58, 1.33, 13.63], [16.94, 4.97, 13.82], [20.58, 0.56, 13.77], [16.91, 2.75, 14.14], [21.74, 5.87, 14.36], [18.9, 5.27, 14.63], [18.79, 2.13, 15.57], [21.49, 2.69, 15.5], [23.5, 4.58, 16.06], [20.19, 6.92, 16.24], [16.84, 2.43, 16.38], [21.75, 5.61, 16.6], [18.35, 6.03, 16.76], [23.16, 6.91, 17.03], [20.11, 2.18, 17.16], [19.9, 4.46, 17.06], [22.05, 1.48, 17.62], [18.1, 2.48, 17.97], [22.0, 4.83, 18.49], [18.15, 5.63, 18.8], [20.31, 2.58, 19.22], [20.11, 4.76, 19.46], [20.29, 6.82, 19.46], [21.85, 1.16, 19.76], [18.31, 1.85, 19.95], [16.36, 2.72, 20.09], [23.32, 4.77, 20.12], [23.07, 6.94, 20.42], [18.56, 3.89, 20.65], [21.35, 4.72, 21.01], [25.25, 7.22, 21.68], [18.1, 1.56, 22.07], [23.53, 4.97, 22.26], [23.31, 7.17, 22.58], [20.28, 2.68, 22.64], [18.33, 3.58, 22.86], [21.58, 4.22, 23.03], [19.62, 5.11, 23.19], [19.82, 7.16, 23.28], [23.09, 2.82, 23.57], [21.8, 6.24, 23.78], [24.6, 7.1, 24.16], [18.54, 3.08, 24.83], [21.34, 3.92, 25.18], [20.06, 7.38, 25.42], [23.33, 3.03, 25.75], [23.54, 5.07, 25.74], [21.58, 5.94, 25.96], [24.81, 6.62, 26.16], [22.85, 7.5, 26.33], [19.83, 3.02, 26.4], [19.6, 5.2, 26.66], [21.8, 2.12, 26.96], [17.87, 2.98, 27.34], [21.83, 5.26, 27.89], [9.95, -2.75, 15.13]], "top_of_the_easiest_route_A": [[1.64, 0.7, 0.04], [6.51, 3.79, 0.26], [9.49, 5.94, 0.46], [6.44, 1.58, 0.52], [11.15, 6.3, 28.29], [6.61, 3.23, 28.53], [6.33, 5.41, 28.83], [6.54, 7.48, 28.91], [8.05, 1.82, 29.11], [4.75, 2.41, 29.32], [9.6, 5.37, 29.49], [9.45, 7.44, 29.64], [9.53, 3.21, 29.77], [4.9, 4.57, 30.09], [7.65, 5.57, 30.31], [7.56, 2.6, 31.12], [8.37, 0.7, 0.04], [13.23, 3.79, 0.26], [16.22, 5.94, 0.46], [13.17, 1.58, 0.52], [17.88, 6.3, 28.29], [13.34, 3.23, 28.53], [13.06, 5.41, 28.83], [13.27, 7.48, 28.91], [14.78, 1.82, 29.11], [11.48, 2.41, 29.32], [16.33, 5.37, 29.49], [16.18, 7.44, 29.64], [16.26, 3.21, 29.77], [11.63, 4.57, 30.09], [14.38, 5.57, 30.31], [14.29, 2.6, 31.12], [15.1, 0.7, 0.04], [19.96, 3.79, 0.26], [22.94, 5.94, 0.46], [19.9, 1.58, 0.52], [24.6, 6.3, 28.29], [20.07, 3.23, 28.53], [19.79, 5.41, 28.83], [20.0, 7.48, 28.91], [21.51, 1.82, 29.11], [18.21, 2.41, 29.32], [23.06, 5.37, 29.49], [22.9, 7.44, 29.64], [22.98, 3.21, 29.77], [18.35, 4.57, 30.09], [21.11, 5.57, 30.31], [21.02, 2.6, 31.12], [4.77, 5.14, 0.73], [8.28, 4.45, 1.12], [3.48, 3.58, 1.23], [3.26, 1.54, 1.24], [6.7, 5.9, 1.57], [8.0, 2.43, 1.83], [5.22, 1.61, 2.14], [4.5, 5.6, 2.79], [8.44, 4.76, 3.17], [3.03, 1.33, 3.41], [6.44, 5.67, 3.69], [6.27, 3.63, 3.82], [8.22, 2.71, 3.96], [4.98, 2.08, 4.13], [6.93, 1.19, 4.33], [3.24, 5.68, 4.39], [3.47, 3.49, 4.7], [7.97, 6.58, 4.91], [5.16, 5.78, 5.29], [8.02, 3.18, 5.96], [5.21, 2.36, 6.33], [9.72, 5.46, 6.54], [3.23, 3.27, 6.84], [3.04, 1.24, 6.96], [4.99, 0.34, 7.08], [4.96, 6.21, 7.27], [6.91, 5.32, 7.43], [6.72, 3.28, 7.53], [6.96, 1.09, 7.85], [4.73, 4.2, 8.07], [8.66, 3.38, 8.44], [4.79, 0.77, 9.1], [5.2, 6.51, 9.48], [6.48, 3.06, 9.69], [6.72, 0.88, 9.98], [9.75, 5.37, 10.09], [4.97, 4.47, 10.23], [8.45, 3.84, 10.41], [3.67, 2.92, 10.59], [3.52, 0.88, 10.67], [6.92, 5.22, 10.98], [8.23, 1.81, 11.23], [5.46, 0.95, 11.61], [4.73, 4.93, 12.24], [8.67, 4.16, 12.61], [3.23, 0.65, 12.81], [6.67, 5.01, 13.15], [6.48, 2.98, 13.17], [8.41, 2.11, 13.26], [5.17, 1.43, 13.63], [3.5, 4.96, 13.84], [7.18, 0.64, 13.95], [3.41, 2.75, 14.14], [8.26, 5.77, 14.55], [5.39, 5.15, 14.71], [5.31, 2.23, 15.53], [8.12, 3.04, 15.71], [10.3, 4.45, 16.17], [6.27, 7.29, 15.68], [3.38, 2.47, 16.34], [8.38, 4.87, 16.52], [4.88, 6.03, 16.67], [9.61, 6.82, 16.95], [6.58, 2.31, 17.05], [6.41, 4.65, 17.24], [8.56, 1.47, 17.56], [4.61, 2.55, 17.94], [8.6, 4.7, 18.51], [4.65, 5.69, 18.84], [6.82, 2.6, 19.16], [6.61, 4.78, 19.44], [6.83, 6.82, 19.46], [8.35, 1.18, 19.72], [4.86, 1.86, 19.91], [2.9, 2.73, 20.08], [9.86, 4.76, 20.15], [9.6, 6.95, 20.42], [5.1, 3.9, 20.64], [7.9, 4.72, 21.01], [11.8, 7.21, 21.68], [4.63, 1.56, 22.04], [10.07, 4.98, 22.28], [9.85, 7.17, 22.59], [6.82, 2.68, 22.64], [4.86, 3.58, 22.86], [8.11, 4.22, 23.02], [6.16, 5.12, 23.19], [6.36, 7.16, 23.28], [9.62, 2.82, 23.57], [8.34, 6.25, 23.78], [11.14, 7.11, 24.16], [5.07, 3.08, 24.82], [7.88, 3.92, 25.18], [6.59, 7.38, 25.42], [9.86, 3.04, 25.75], [10.08, 5.07, 25.74], [8.12, 5.94, 25.96], [11.36, 6.62, 26.16], [9.39, 7.5, 26.33], [6.37, 3.02, 26.4], [6.14, 5.2, 26.66], [8.34, 2.13, 26.96], [4.41, 2.98, 27.34], [8.37, 5.26, 27.88], [11.5, 5.14, 0.73], [15.01, 4.45, 1.12], [10.21, 3.58, 1.23], [9.99, 1.54, 1.24], [13.43, 5.9, 1.57], [14.73, 2.43, 1.83], [11.95, 1.61, 2.14], [11.22, 5.6, 2.79], [15.17, 4.76, 3.17], [9.75, 1.33, 3.41], [13.17, 5.67, 3.69], [13.0, 3.63, 3.82], [14.95, 2.71, 3.96], [11.71, 2.08, 4.13], [13.66, 1.19, 4.33], [9.97, 5.68, 4.38], [10.19, 3.49, 4.71], [14.7, 6.58, 4.91], [11.89, 5.78, 5.29], [14.75, 3.18, 5.96], [11.94, 2.36, 6.33], [16.45, 5.46, 6.54], [9.96, 3.27, 6.84], [9.76, 1.24, 6.97], [11.72, 0.34, 7.08], [11.7, 6.21, 7.27], [13.64, 5.32, 7.44], [13.46, 3.28, 7.52], [13.69, 1.09, 7.84], [11.46, 4.2, 8.07], [15.4, 3.36, 8.44], [11.52, 0.78, 9.1], [11.93, 6.51, 9.48], [13.21, 3.06, 9.69], [13.45, 0.87, 9.98], [16.48, 5.37, 10.07], [11.7, 4.47, 10.22], [15.19, 3.84, 10.4], [10.4, 2.93, 10.59], [10.25, 0.88, 10.68], [13.64, 5.22, 10.98], [14.97, 1.79, 11.23], [12.19, 0.96, 11.6], [11.46, 4.93, 12.25], [15.39, 4.14, 12.56], [9.98, 0.65, 12.82], [13.43, 5.02, 13.13], [13.23, 2.98, 13.19], [15.15, 2.09, 13.25], [11.94, 1.4, 13.62], [10.28, 4.97, 13.84], [13.93, 0.59, 13.9], [10.21, 2.77, 14.13], [15.01, 5.88, 14.36], [12.13, 5.25, 14.73], [12.1, 2.17, 15.53], [14.72, 3.37, 15.8], [16.86, 4.72, 16.03], [13.45, 6.92, 16.22], [10.2, 2.3, 16.34], [14.89, 5.46, 16.53], [11.67, 5.99, 16.76], [16.35, 6.85, 17.01], [13.35, 2.4, 17.07], [13.07, 4.6, 17.34], [15.27, 1.58, 17.6], [11.37, 2.46, 17.96], [15.3, 4.78, 18.47], [11.34, 5.7, 18.88], [13.54, 2.6, 19.22], [13.34, 4.78, 19.48], [13.54, 6.84, 19.48], [15.08, 1.18, 19.71], [11.59, 1.86, 19.94], [9.63, 2.72, 20.11], [16.57, 4.77, 20.11], [16.33, 6.95, 20.42], [11.81, 3.9, 20.66], [14.64, 4.73, 21.02], [18.52, 7.21, 21.68], [11.37, 1.56, 22.06], [16.81, 4.98, 22.27], [16.58, 7.17, 22.59], [13.55, 2.68, 22.64], [11.6, 3.58, 22.87], [14.85, 4.22, 23.02], [12.89, 5.12, 23.19], [13.09, 7.16, 23.28], [16.35, 2.82, 23.57], [15.06, 6.25, 23.78], [17.86, 7.11, 24.16], [11.8, 3.08, 24.83], [14.61, 3.92, 25.18], [13.32, 7.38, 25.42], [16.59, 3.04, 25.75], [16.81, 5.07, 25.74], [14.85, 5.94, 25.96], [18.08, 6.62, 26.16], [16.11, 7.5, 26.34], [13.1, 3.02, 26.4], [12.87, 5.2, 26.66], [15.07, 2.13, 26.96], [11.14, 2.98, 27.34], [15.1, 5.26, 27.88], [18.22, 5.14, 0.73], [21.74, 4.45, 1.13], [16.93, 3.58, 1.23], [16.72, 1.54, 1.24], [20.16, 5.9, 1.57], [21.46, 2.43, 1.83], [18.68, 1.61, 2.14], [17.95, 5.6, 2.79], [21.9, 4.76, 3.17], [16.48, 1.33, 3.41], [19.89, 5.67, 3.69], [19.73, 3.63, 3.82], [21.68, 2.71, 3.96], [18.44, 2.08, 4.13], [20.38, 1.19, 4.33], [16.69, 5.68, 4.39], [16.92, 3.49, 4.7], [21.43, 6.58, 4.91], [18.62, 5.78, 5.29], [21.48, 3.18, 5.96], [18.67, 2.36, 6.33], [23.18, 5.46, 6.54], [16.69, 3.27, 6.84], [16.49, 1.24, 6.96], [18.44, 0.34, 7.08], [18.42, 6.21, 7.28], [20.37, 5.32, 7.44], [20.18, 3.29, 7.52], [20.42, 1.09, 7.84], [18.19, 4.2, 8.07], [22.12, 3.36, 8.43], [18.25, 0.77, 9.09], [18.66, 6.52, 9.49], [19.94, 3.06, 9.68], [20.18, 0.87, 9.96], [23.21, 5.37, 10.08], [18.43, 4.48, 10.23], [21.91, 3.84, 10.4], [17.14, 2.92, 10.6], [16.97, 0.88, 10.66], [20.39, 5.23, 10.98], [21.68, 1.79, 11.21], [18.92, 0.96, 11.6], [18.19, 4.98, 12.23], [22.11, 4.1, 12.57], [16.74, 0.66, 12.81], [20.14, 5.04, 13.14], [19.9, 2.98, 13.17], [21.84, 2.08, 13.22], [18.62, 1.45, 13.59], [16.96, 5.03, 13.82], [20.57, 0.6, 13.89], [16.91, 2.87, 14.13], [21.76, 5.85, 14.36], [18.86, 5.21, 14.72], [18.81, 2.26, 15.53], [21.54, 3.3, 15.79], [23.64, 4.61, 16.07], [20.23, 6.82, 16.22], [16.61, 2.71, 16.36], [21.71, 5.39, 16.53], [18.38, 5.99, 16.76], [23.14, 6.85, 16.93], [20.17, 2.49, 17.07], [19.8, 4.56, 17.33], [21.98, 1.51, 17.54], [18.02, 2.44, 17.89], [22.02, 4.82, 18.49], [18.09, 5.67, 18.87], [20.27, 2.6, 19.18], [20.07, 4.8, 19.49], [20.27, 6.83, 19.52], [21.81, 1.18, 19.72], [18.31, 1.86, 19.91], [16.36, 2.73, 20.1], [23.31, 4.77, 20.11], [23.07, 6.94, 20.42], [18.55, 3.89, 20.65], [21.37, 4.71, 21.02], [25.26, 7.21, 21.68], [18.09, 1.56, 22.05], [23.54, 4.98, 22.26], [23.31, 7.16, 22.59], [20.27, 2.68, 22.64], [18.32, 3.58, 22.85], [21.58, 4.22, 23.02], [19.62, 5.12, 23.18], [19.81, 7.16, 23.28], [23.08, 2.82, 23.57], [21.8, 6.24, 23.78], [24.6, 7.11, 24.16], [18.53, 3.08, 24.82], [21.34, 3.92, 25.18], [20.05, 7.38, 25.42], [23.32, 3.04, 25.75], [23.54, 5.07, 25.74], [21.58, 5.94, 25.96], [24.81, 6.62, 26.16], [22.84, 7.5, 26.34], [19.83, 3.02, 26.4], [19.6, 5.2, 26.66], [21.8, 2.12, 26.96], [17.87, 2.98, 27.34], [21.83, 5.26, 27.89], [7.91, 7.24, 16.45]]}, "notes_on_the_results": {"doubts": ["For Cu as an interstitial, at the boundary: the two grains differ in potential, which draws its charge to one side, and which a real boundary's space charge would partly screen."]}, "run_times": ["search for forms and paths on the learned potential PET-MAD (361 atoms): 15,827 s on 16 vCPUs (AMD EPYC 9755).", "r²SCAN relaxations of forms, paths and saddles in the DFT code, 64 runs (361 atoms): 49 to 701 s each on one H100.", "search for forms and paths on the learned potential PET-MAD, 16 runs (241 to 361 atoms): 1 to 4,124 s each on 8 vCPUs (AMD EPYC 9755).", "r²SCAN single point, with a search for lower electronic states, in the DFT code, 14 runs (240 to 361 atoms): 27 to 98 s each on one H100.", "HSE06 stresses of the perfect crystal, for its lattice, in the DFT code (12 atoms): 42 s on 16 vCPUs (AMD EPYC).", "HSE06 single point, with a search for lower electronic states, in the DFT code, 4 runs (241 to 361 atoms): 85 to 237 s each on one H100.", "r²SCAN electronic permittivity of the perfect crystal (12 atoms): 29 s on 16 vCPUs (AMD EPYC).", "DD-PBE0 stresses of the perfect crystal, for its lattice, in the DFT code (12 atoms): 34 s on 16 vCPUs (AMD EPYC).", "DD-PBE0 single point, with a search for lower electronic states, in the DFT code, 4 runs (241 to 361 atoms): 94 to 305 s each on one H100.", "PBEsol stresses of the perfect crystal, for its lattice, in the DFT code (12 atoms): 10 s on 16 vCPUs (AMD EPYC).", "PBEsol single point, with a search for lower electronic states, in the DFT code, 5 runs (241 to 361 atoms): 28 to 72 s each on one H100.", "r²SCAN single point, with a search for lower electronic states, in the DFT code (360 atoms): 55 s on one H200.", "HSE06 single point, with a search for lower electronic states, in the DFT code, 2 runs (240 to 360 atoms): 86 to 177 s each on one H200.", "DD-PBE0 single point, with a search for lower electronic states, in the DFT code, 2 runs (240 to 360 atoms): 99 to 208 s each on one H200.", "r²SCAN band edges of the perfect crystal (12 atoms): 5 s on 16 vCPUs (AMD EPYC).", "HSE06 band edges of the perfect crystal (12 atoms): 14 s on 16 vCPUs (AMD EPYC).", "DD-PBE0 band edges of the perfect crystal (12 atoms): 16 s on 16 vCPUs (AMD EPYC).", "PBEsol band edges of the perfect crystal (12 atoms): 4 s on 16 vCPUs (AMD EPYC).", "r²SCAN relaxations of forms, paths and saddles in the DFT code, 38 runs (241 atoms): 854 to 20,097 s each on 16 vCPUs (AMD EPYC 9755, Intel Xeon 6975P-C, Intel Xeon Platinum 8375C).", "PBEsol single point, with a search for lower electronic states, in the DFT code (240 atoms): 21 s on one H200."]}